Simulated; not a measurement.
{"formula": "Hf2Co6B", "space_group": "Fm-3m", "property": "magnetic moments under pressure", "method": {"name": "r²SCAN, from cells of slightly less and more volume with the shape and atoms relaxed, at 0 K", "program": "dft", "known_error": "In our tests of r²SCAN on three strongly magnetic metals, the net moment's fall with pressure was within 12% of the measured one in two of them, but three times too small in YFe₂, and in 29 crystals whose d ln m/d ln V was 1 or more, another meta-GGA found no magnetic order in half, and typically differed by a factor of two in the rest."}, "notes": ["The values leave out spin–orbit coupling.", "The remaining notes are on the crystal's structure and ground state.", "r²SCAN puts the magnetic metals Cr, Fe and Co too low in energy beside many of their compounds, so one that has been made can seem unstable, most of all where that element is among its competing phases.", "r²SCAN can give a metal moments that are too large, or that the real one lacks, and can choose the wrong order."], "caution": "The crystal's structure or ground state is in some doubt; see the notes after the results.", "values": {"log_moment_slope_with_log_volume": 1.28, "hydrostatic_bulk_modulus_GPa": 222}, "structure": {"cell": {"a": 7.485}, "sites": [["Hf", "8c", 0.25, 0.25, 0.25], ["Co", "24e", 0.2604, 0, 0], ["B", "4a", 0, 0, 0]], "relaxed_in": "r²SCAN", "starting_structure": "a calculated one, made by putting other elements into a structure from the Materials Project or the Crystallography Open Database and relaxing it with the learned potential PET-OMat"}, "ground_state": {"method": "r²SCAN", "program": "dft", "energy_above_hull_meV_per_atom": 54, "magnetic_order": "ferromagnetic"}, "notes_on_the_results": {"notes": ["With 2% less and more volume (steps of 0.02 in ln V), and the shape and atoms relaxed, in the same magnetic order, the pressure changes by +4.64 and −4.25 GPa, which is a bulk modulus of 222 GPa.", "The integral of the spin density's size, which is 0.64 μB per atom, changes by −2.52% when squeezed and by +2.62% when stretched, so d ln m/d ln V is 1.28. The net moment changes by −0.012 and +0.016 μB per formula unit.", "The remaining notes are on the crystal's structure and ground state.", "Learned potentials relaxed some other structures of this formula and put them higher, and DFT didn't calculate them, so one may still be lower."]}, "run_times": {"this_property": ["r²SCAN relaxation in a fixed cell, 3 runs (9 atoms, 1,024 k-points, spin-polarised): from 11 s (2 steps) to 14 s (3 steps) on 16 vCPUs (AMD EPYC), summing to 37 s."]}}